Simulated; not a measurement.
{"formula": "Cu2SnS3", "space_group": "Cc", "property": "the band gap as a Kohn–Sham gap plus an explicit derivative discontinuity", "method": {"name": "the GLLB-SC potential, starting from the crystal as relaxed in r²SCAN", "program": "GPAW 26.7.0", "run_in": "GLLB-SC", "in_general": "Kuisma and colleagues' potential (2010) models exact exchange, and jumps when an electron is added. It runs self-consistently on the ground state's structure, in any antiferromagnetic order, without spin–orbit coupling. Against measured gaps (Tran and Blaha's list, 2017), at measured cells, ours err by 0.35 eV without bias for 29 common s–p semiconductors. They average 0.8 eV too high for 19 wide-gap insulators, and 0.9 too low for four copper(I) compounds. GPAW gives the levels and the discontinuity, and our own scripts find the band edges. Any check in JDFTx uses pseudopotentials from an atomic solver of our own, since it can't read GPAW's files."}, "structure": {"cell": {"a": 6.642, "b": 11.502, "c": 6.665, "beta": 109.64}, "sites": [["Cu", "4a", 0, 0.0819, 0], ["Cu", "4a", 0.0098, 0.2477, 0.4995], ["Sn", "4a", 0.0211, 0.4072, 0.0168], ["S", "4a", 0.371, 0.0904, 0.1171], ["S", "4a", 0.3756, 0.2606, 0.6352], ["S", "4a", 0.4062, 0.4155, 0.1353]], "relaxed_in": "r²SCAN", "starting_structure": "a measured one from the Crystallography Open Database"}, "values": {"band_gap_in_GLLB-SC_in_eV": 0.31, "excess_of_the_least_direct_gap_over_the_band_gap_in_GLLB-SC_in_eV": 0}, "notes_on_the_results": {"notes": ["Band gap in GLLB-SC, by GPAW, on the structure that r²SCAN gave: 0.31 eV, direct, at Γ.", "The Kohn–Sham levels lie 0.22 eV apart, and the derivative discontinuity raises the empty ones by 0.09 eV.", "Band gap in r²SCAN itself, by our DFT code in the ground state: none, or under 0.05 eV, as the valence and conduction bands touch or nearly do. The valence bands' top is at a point near k = (0, 0.15, 0), and the conduction bands' bottom at Γ. Here k is in the reciprocal axes of the conventional cell."]}, "run_times": {"this_calculation": ["GPAW, GLLB-SC ground state and band-edge search (12 atoms, 96 k-points): 3.6 min on 16 vCPUs (Intel Xeon)."]}}